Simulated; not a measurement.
{"formula": "HfZrCr4", "space_group": "F222", "property": "plasma frequency and Fermi velocity", "method": {"name": "r²SCAN", "program": "The DFT code and BoltzTraP2 26.3.1", "known_error": "In our tests on 28 metals, its plasma frequencies missed the measured ones by 13% in the median and were mostly too high, most of all in the magnets Fe and FeSn, at 1.7 and 2.6 times the measured."}, "notes": ["BoltzTraP2 interpolated the bands from 1177 irreducible k-points. The sums over the Fermi surface are at 300 K, without spin–orbit coupling. The plasma frequency is Drude's, unscreened. All electrons are taken to have one mean free path λ, which isn't calculated. Correlations that make electrons heavier are left out.", "These are the figures of the magnetic order that is given, and can change much with that order.", "The remaining notes are on the crystal's structure and ground state.", "r²SCAN puts the magnetic metals Cr, Fe and Co too low in energy beside many of their compounds, so one that has been made can seem unstable, most of all where that element is among its competing phases.", "r²SCAN can give a metal moments that are too large, or that the real one lacks, and can choose the wrong order."], "values": {"plasma_frequency_eV": 1.67, "rms_fermi_velocity_1e5_m_per_s": 2.1, "resistivity_times_mean_free_path_1e-16_ohm_m2": 39.7, "lowest_plasma_frequency_eV": 1.47, "highest_plasma_frequency_eV": 2.0, "resistivity_times_mean_free_path_along_best_axis_1e-16_ohm_m2": 28.1, "resistivity_times_mean_free_path_along_worst_axis_1e-16_ohm_m2": 50.9}, "structure": {"cell": {"a": 7.17, "b": 7.187, "c": 7.531}, "sites": [["Hf", "4a", 0, 0, 0], ["Zr", "4c", 0.25, 0.25, 0.25], ["Cr", "16k", 0.1218, 0.1286, 0.625]], "relaxed_in": "r²SCAN", "starting_structure": "a calculated one from the Open Quantum Materials Database"}, "ground_state": {"method": "r²SCAN", "program": "dft", "energy_above_hull_meV_per_atom": 112, "magnetic_order": "antiferromagnetic"}, "notes_on_the_results": {"notes": ["The plasma frequency is 2.00 eV along c, 1.50 along a and 1.47 along b, with a root mean square of 1.67. On their own k-mesh, these sums have 0.39 states per eV and atom at the Fermi level.", "The resistivity times λ is 28.1 × 10⁻¹⁶ Ω m² along c, 49.2 along a and 50.9 along b, with a harmonic mean of 39.7.", "The remaining notes are on the crystal's structure and ground state.", "The crystal's structure is within 0.1 Å of space group I-4m2.", "The crystal's relaxation began in space group F-43m with 6 atoms in the primitive cell, and didn't keep that symmetry."]}, "run_times": {"this_property": ["r²SCAN single point with band energies, 8 runs (12 atoms, 500 k-points, spin-polarised): from 62 s (bands at 80 k-points) to 2.7 min (bands at 589 k-points) on 16 vCPUs, summing to 15 min.", "BoltzTraP2, band interpolation and Boltzmann transport, 4 runs (12 atoms, 16 bands): from 4 s (80 irreducible k-points) to 9 s (1,177 irreducible k-points) on 4 vCPUs (AMD EPYC), summing to 24 s.", "Together these used 4.0 vCPU-hours."]}}